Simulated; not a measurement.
{"formula": "Ti3Fe5B2", "space_group": "P4/mbm", "property": "magnetic ground state among collinear orders", "method": {"name": "r²SCAN", "program": "dft", "known_error": "On metals of V to Ni other than oxides and halides in our tests, it told rightly whether a magnet has a net moment or is an antiferromagnet in 82 of 96, made strong magnets' net moments 14% too large on average, and gave moments to 13 of 22 that have no magnetic order. Its competing phases and elements may have used any of our builds. Put on one zero, their energies agreed within 0.13 meV per atom in nine of ten, but about one magnetic run in fifty ended in another state."}, "notes": ["The moments are spins alone, and a site's is that within a sphere whose radius is about 0.4 of its atom's shortest bond.", "A label such as Ti1 counts that element's sites, in the structure's order.", "Moments that are too large can reverse the polarisation's sign, as they do in iron.", "r²SCAN puts the magnetic metals Cr, Fe and Co too low in energy beside many of their compounds, so one that has been made can seem unstable, most of all where that element is among its competing phases.", "In our tests r²SCAN made most magnetic metals' net moments too large, a few by over half. A weak moment can be several times too large, and even a large one may not be real."], "caution": "Some of these results are doubtful; see the notes after them.", "structure": {"cell": {"a": 8.541, "c": 2.986}, "sites": [["Ti", "2a", 0, 0, 0], ["Ti", "4g", 0.1748, 0.6748, 0], ["Fe", "2c", 0, 0.5, 0.5], ["Fe", "8j", 0.0684, 0.2197, 0.5], ["B", "4g", 0.3789, 0.8789, 0]], "relaxed_in": "r²SCAN", "starting_structure": "a guess, made by putting other elements into another crystal's structure, and relaxing or resizing it with learned potentials"}, "values": {"magnetic_order": "ferrimagnetic", "kind_of_order_is_decided_in_this_method": false, "net_moment_μB_per_formula_unit": 3.38, "magnetisation_T": 0.36, "site_moments_μB": {"Ti1": -0.47, "Ti2": -0.53, "Fe1": 0.86, "Fe2": 1.26, "B": -0.09}, "spin_polarisation_at_fermi_level_percent": -50, "list_of_orders": [{"order": "parallel spins on Fe2 with Ti1 and Fe1 opposed", "energy_meV_per_magnetic_atom": -1.6}, {"order": "spins opposed in all of the Fe2–Ti1 pairs at 2.47 Å, half of the Fe1–Fe2 pairs at 2.48 Å and none of the Fe2–Fe2 pairs at 2.55 Å", "energy_meV_per_magnetic_atom": -0.5}, {"order": "the ground state's order (spins opposed in all of the Fe2–Ti1 pairs at 2.47 Å, none of the Fe1–Fe2 pairs at 2.48 Å and none of the Fe2–Fe2 pairs at 2.55 Å)", "energy_meV_per_magnetic_atom": 0}]}, "ground_state": {"method": "r²SCAN", "program": "dft", "energy_above_hull_meV_per_atom": 169}, "notes_on_the_results": {"notes": ["By their coarse meshes of k-points, the list's energies can be several meV off.", "The polarisation is averaged over about 0.1 eV, and is negative since it favours the minority spin.", "The magnetic order is undecided, since the lowest states are too close to rank with confidence. One of them has a net moment of 3.0 μB per formula unit, and the values are for another.", "This is the lowest state found from 96 collinear starts. The list's distances and energies, per Fe, are from rougher runs with fewer k-points, on one structure close to the final one. With the two compared states relaxed and with the full k-points, this state lies 2.9 meV per Fe below the state whose large Fe spins are parallel. The list leaves out further states, from +23 up."]}}